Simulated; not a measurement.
{"formula": "SrLaCuRuO6", "space_group": "Pc", "property": "Bader charges", "method": {"name": "r²SCAN+U (U = 3 eV on Cu), with Bader's analysis of the density", "program": "our DFT code", "known_error": "In our tests on over 100 crystals, our DFT code's and VASP's mean charges of an element differed by 0.01 e in the median, and by about 0.3 e at most, in perchlorates, where our DFT code's match a calculation with all the electrons."}, "notes": ["A Bader charge is not an oxidation state: in a salt it's usually smaller, and in an alloy it also counts how the atoms share the space.", "Our own script averages the atoms' charges, and gives any maximum of the density on a bond between two like atoms of a non-metal or metalloid to those atoms.", "The remaining notes are on the crystal's structure and ground state.", "r²SCAN+U can choose the wrong magnetic order, or give one to a crystal that really has none.", "Where Cu is beyond divalent, the gap and the moments can be false: r²SCAN with a U gave both to LaCuO₃, whose films are paramagnetic metals (Wang et al., arXiv:2504.07369, 2025)."], "caution": "The crystal's structure or ground state is in some doubt; see the notes after the results.", "structure": {"cell": {"a": 5.672, "b": 5.702, "c": 9.47, "beta": 126.37}, "sites": [["Sr", "2a", 0, 0.2172, 0], ["La", "2a", 0.4914, 0.2923, 0.5004], ["Cu", "2a", 0.7481, 0.2441, 0.251], ["Ru", "2a", 0.2471, 0.247, 0.7492], ["O", "2a", 0.0146, 0.4583, 0.7841], ["O", "2a", 0.0924, 0.0294, 0.291], ["O", "2a", 0.4174, 0.4849, 0.2123], ["O", "2a", 0.4811, 0.0485, 0.7087], ["O", "2a", 0.5624, 0.2682, 1.001], ["O", "2a", 0.9135, 0.2342, 0.4987]], "relaxed_in": "r²SCAN+U (U = 3 eV on Cu)", "starting_structure": "a calculated one from the Materials Project"}, "values": {"mean_charges_e": {"Sr": 1.63, "La": 2.18, "Cu": 1.27, "Ru": 2.07, "O": -1.19}, "mean_basin_volumes_Å3": {"Sr": 15.4, "La": 17.6, "Cu": 8.6, "Ru": 9.6, "O": 12.0}}, "ground_state": {"method": "r²SCAN+U", "program": "our DFT code", "energy_above_hull_meV_per_atom": 0, "magnetic_order": "antiferromagnetic"}, "notes_on_the_results": {"notes": ["The remaining notes are on the crystal's structure and ground state.", "The crystal has moments on Ru, which has no U, and in our tests on such compounds the gap in r²SCAN+U was typically a third of HSE06's.", "The ground state leaves out spin–orbit coupling, which is strong on Ru, and can change or remove the moments, and with them the order and any gap."]}, "run_times": {"this_property": ["Our DFT code, r²SCAN+U single point with Bader charges (40 atoms, 80 k-points, spin-polarised): 2.9 min on 16 vCPUs (AMD EPYC)."]}}